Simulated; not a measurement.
{"formula": "RbCuCl3", "space_group": "Pbcn", "property": "effective masses", "method": {"name": "r²SCAN+rVV10 without spin–orbit coupling or phonons, as the bare bands' conductivity masses, averaged over each edge's carriers at 300 K", "program": "The DFT code and BoltzTraP2 26.3.1"}, "notes": ["A carrier's mass is the harmonic mean over directions.", "The distance to the next band is the least at one k-point, among the states within 0.1 eV of the edge.", "The moments are held in their order, which a real crystal may have lost at 300 K. Another order, even of nearly the same energy, can halve or double a heavy mass.", "Values are capped at 50 mₑ. A heavier mass is only rough, and the interpolation's noise can make it far too light.", "The remaining notes are on the crystal's structure and ground state.", "A real form can lie above another if it is made at high pressure or temperature. DFT can also misrank two forms, as r²SCAN puts rutile above anatase, and hcp Co above bcc.", "Without a U, the gap in r²SCAN+rVV10 of a compound with moments on an open d shell can be several times too narrow.", "r²SCAN+rVV10 can choose the wrong magnetic order, or give one to a crystal that really has none."], "caution": "Some of these results are doubtful; see the notes after them.", "structure": {"cell": {"a": 6.929, "b": 11.706, "c": 6.082}, "sites": [["Rb", "4c", 0, 0.3361, 0.25], ["Cu", "4a", 0, 0, 0], ["Cl", "4c", 0, 0.8474, 0.25], ["Cl", "8d", 0.2454, 0.0851, 0.193]], "relaxed_in": "r²SCAN+rVV10", "starting_structure": "a calculated one from the Materials Project"}, "values": {"electron_mass_mₑ": 15, "electron_masses_by_direction_mₑ": {"along b": 8.3, "along c": 14, "along a": "over 50"}, "electron_density_of_states_mass_mₑ": 16, "effective_density_of_conduction_states_at_300_K_per_cm3": 1.6e+21, "distance_to_the_next_conduction_band_of_its_spin_eV": 0.0, "hole_mass_mₑ": 13, "hole_masses_by_direction_mₑ": {"along c": 4.8, "along a": "over 50", "along b": "over 50"}, "hole_density_of_states_mass_mₑ": 11, "effective_density_of_valence_states_at_300_K_per_cm3": 8.6e+20, "distance_to_the_next_valence_band_of_its_spin_eV": 0.0}, "ground_state": {"method": "r²SCAN+rVV10", "program": "dft", "energy_above_hull_meV_per_atom": 16, "magnetic_order": "antiferromagnetic"}, "notes_on_the_results": {"notes": ["Electrons: 8.35 mₑ along b, 14.4 along c and 87 along a, with a harmonic mean of 15.0. Their density-of-states mass, with all bands and valleys, is 15.7 mₑ. Two bands of one spin meet at the edge, to within 5 meV.", "Holes: 4.79 mₑ along c, 59 along a and 93 along b, with a harmonic mean of 12.7. Their density-of-states mass, with all bands and valleys, is 10.5 mₑ. At the edge's own wavevector, the next band of its spin lies 0.01 eV lower. Among the states within 0.1 eV of the edge, that vertical distance falls to zero.", "HSE06 puts a band edge in another valley, so the masses may differ from these.", "The gap of these bands, 0.97 eV, is well under HSE06's, 2.76, but HSE06 can overstate the gaps of such compounds, so either may be the nearer.", "The magnetic cell is twice as large as the crystal's primitive cell. That folds the bands, so the next band can be the same one, brought from another wavevector.", "The remaining notes are on the crystal's structure and ground state.", "The crystal lies 16 meV per atom above another structure of this formula, one from the Materials Project in space group I4/mcm."], "on_the_method": {"known_error": "We have no test on magnets or on bands as narrow as its electrons' and holes', whose masses depend strongly on the functional, and whose real carriers often hop as small polarons."}}, "run_times": {"this_property": ["r²SCAN+rVV10 single point with band energies, 9 runs (40 atoms, 40 k-points, spin-polarised): from 37 s (bands at 1 k-point) to 5.8 min (bands at 160 k-points) on 16 vCPUs (AMD EPYC), summing to 36 min.", "BoltzTraP2, band interpolation and Boltzmann transport (40 atoms, 28 bands, 346 irreducible k-points): 7 s on 4 vCPUs (Intel Xeon).", "Together these used 9.7 vCPU-hours."]}}